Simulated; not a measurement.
{"series": "on α-cristobalite SiO₂(101) with 4.9 single silanols per nm²: first Ge(OEt)₄ binds at O–H and loses OEt as EtOH; and in this step HY replaces the grafted group's OEt with Y, releasing EtOH", "what_changes": "the molecule HY", "about": "These values are gathered from the members' own records, and the series may have further members that aren't given here. A pair of members is compared in the methods that have both. The methods disagree on it if two put it in opposite orders, each by more than any stated margin, and it's otherwise too close to tell if one is within that margin. Signs are counted likewise. A percentage is null where the mean size is within the margin. Agreement between methods doesn't show that they're right.", "quantities": [{"quantity": "the barrier from the lowest earlier minimum on the surface to the saddle, in eV", "methods_and_checks": ["Plane-wave PAW DFT on slabs in VASP 6.6.1, with no zero-point terms. A learned potential proposed the structures, r²SCAN+rVV10 converged them, and any other method is a single point on those. This sort of step missed our check against measurements. Against 4 measured apparent activation energies, of silanes with silica's OH and of water with Al–CH₃, with zero-point terms added, r²SCAN+rVV10 was off by 0.27 eV on average (31% of their mean size), and too low in 2. On the same structures the error was 0.26 eV (30%) in HSE06-D3(BJ), 0.28 eV (33%) in rev-vdW-DF2, 0.48 eV (56%) in RPBE. Of 5 differences over 0.3 eV between those cases, r²SCAN+rVV10 had the right sign in 3, and was off by 0.45 eV (55%) on average. One reference was measured in supercritical CO₂, and one is our slope through two measured rates. No barrier of a metal precursor, or on a nitride, was checked. As a rough test of energies, one molecule's ligand exchanges in r²SCAN+rVV10 released this share of a whole cycle's measured heat, which includes the film's condensation: 72% for Al₂O₃. These checks, and any counts of repeated searches, are from calculations in our DFT code, another code. On our DFT code's structures for 81 cases, VASP's barriers and energies differed from that code's by a mean 0.016 eV in r²SCAN+rVV10 (1.4% of their mean size), by 0.009 eV or less in HSE06-D3(BJ) and RPBE (under 1%), and by 0.031 eV in rev-vdW-DF2 (3%). In the 38 quickest of 64 cases that were repeated whole, r²SCAN+rVV10's values differed by a median 0.013 eV (1%). But three of those searches ended with another path or site, and had values up to fourfold, or 1.5 eV, apart. RPBE has no dispersion term, so can put a state that dispersion binds, as it does a large adsorbed molecule, far too high. The methods' agreement is therefore also counted without it. A value “on a cluster” is a hybrid's on the slab, corrected to the named method on a cluster that is cut from it, and so isn't independent of that hybrid's."], "members": [{"member": "H₂O", "note": "Its own record lists a doubt.", "r²SCAN+rVV10": 0.82, "CCSD(T) on a cluster": 1.19, "HSE06-D3(BJ)": 1.02, "rev-vdW-DF2": 0.87, "RPBE": 1.15, "ωB97M-V on a cluster": 1.06}, {"member": "NH₃", "note": "Its own record lists a doubt.", "r²SCAN+rVV10": 0.72, "CCSD(T) on a cluster": 1.05, "HSE06-D3(BJ)": 0.88, "rev-vdW-DF2": 0.75, "RPBE": 1.02, "ωB97M-V on a cluster": 0.94}], "agreement": {"margin": 0.03, "all methods but CCSD(T) on a cluster and RPBE and ωB97M-V on a cluster": {"on_each_member's_sign": {"agree": 2, "disagree": 0}, "on_each_pair's_order": {"agree": 1, "disagree": 0}}, "all methods": {"on_each_member's_sign": {"agree": 2, "disagree": 0}, "on_each_pair's_order": {"agree": 1, "disagree": 0}}, "HSE06-D3(BJ) against r²SCAN+rVV10": {"on_each_member's_sign": {"agree": 2, "disagree": 0}, "on_each_pair's_order": {"agree": 1, "disagree": 0}, "mean_difference": 0.18, "mean_absolute_difference_as_percent_of_the_mean_size": 23.4, "mean_absolute_difference_in_changes_between_members_as_percent_of_their_mean_size": 40.0}, "rev-vdW-DF2 against r²SCAN+rVV10": {"on_each_member's_sign": {"agree": 2, "disagree": 0}, "on_each_pair's_order": {"agree": 1, "disagree": 0}, "mean_difference": 0.04, "mean_absolute_difference_as_percent_of_the_mean_size": 5.2, "mean_absolute_difference_in_changes_between_members_as_percent_of_their_mean_size": 20.0}, "CCSD(T) on a cluster against r²SCAN+rVV10": {"on_each_member's_sign": {"agree": 2, "disagree": 0}, "on_each_pair's_order": {"agree": 1, "disagree": 0}, "mean_difference": 0.35, "mean_absolute_difference_as_percent_of_the_mean_size": 45.5, "mean_absolute_difference_in_changes_between_members_as_percent_of_their_mean_size": 40.0}, "RPBE against r²SCAN+rVV10": {"on_each_member's_sign": {"agree": 2, "disagree": 0}, "on_each_pair's_order": {"agree": 1, "disagree": 0}, "mean_difference": 0.315, "mean_absolute_difference_as_percent_of_the_mean_size": 40.9, "mean_absolute_difference_in_changes_between_members_as_percent_of_their_mean_size": 30.0}, "ωB97M-V on a cluster against r²SCAN+rVV10": {"on_each_member's_sign": {"agree": 2, "disagree": 0}, "on_each_pair's_order": {"agree": 1, "disagree": 0}, "mean_difference": 0.23, "mean_absolute_difference_as_percent_of_the_mean_size": 29.9, "mean_absolute_difference_in_changes_between_members_as_percent_of_their_mean_size": 20.0}}}, {"quantity": "the largest rise on the whole way from the reactants to the products, any desorption included, in eV", "methods_and_checks": ["Plane-wave PAW DFT on slabs in VASP 6.6.1, with no zero-point terms. A learned potential proposed the structures, r²SCAN+rVV10 converged them, and any other method is a single point on those. This sort of step missed our check against measurements. Against 4 measured apparent activation energies, of silanes with silica's OH and of water with Al–CH₃, with zero-point terms added, r²SCAN+rVV10 was off by 0.27 eV on average (31% of their mean size), and too low in 2. On the same structures the error was 0.26 eV (30%) in HSE06-D3(BJ), 0.28 eV (33%) in rev-vdW-DF2, 0.48 eV (56%) in RPBE. Of 5 differences over 0.3 eV between those cases, r²SCAN+rVV10 had the right sign in 3, and was off by 0.45 eV (55%) on average. One reference was measured in supercritical CO₂, and one is our slope through two measured rates. No barrier of a metal precursor, or on a nitride, was checked. As a rough test of energies, one molecule's ligand exchanges in r²SCAN+rVV10 released this share of a whole cycle's measured heat, which includes the film's condensation: 72% for Al₂O₃. These checks, and any counts of repeated searches, are from calculations in our DFT code, another code. On our DFT code's structures for 81 cases, VASP's barriers and energies differed from that code's by a mean 0.016 eV in r²SCAN+rVV10 (1.4% of their mean size), by 0.009 eV or less in HSE06-D3(BJ) and RPBE (under 1%), and by 0.031 eV in rev-vdW-DF2 (3%). In the 38 quickest of 64 cases that were repeated whole, r²SCAN+rVV10's values differed by a median 0.013 eV (1%). But three of those searches ended with another path or site, and had values up to fourfold, or 1.5 eV, apart. RPBE has no dispersion term, so can put a state that dispersion binds, as it does a large adsorbed molecule, far too high. The methods' agreement is therefore also counted without it. A value “on a cluster” is a hybrid's on the slab, corrected to the named method on a cluster that is cut from it, and so isn't independent of that hybrid's."], "members": [{"member": "H₂O", "note": "Its own record lists a doubt.", "r²SCAN+rVV10": 1.13, "CCSD(T) on a cluster": 1.19, "HSE06-D3(BJ)": 1.08, "rev-vdW-DF2": 1.1, "RPBE": 1.15, "ωB97M-V on a cluster": 1.1}, {"member": "NH₃", "note": "Its own record lists a doubt.", "r²SCAN+rVV10": 1.27, "CCSD(T) on a cluster": 1.28, "HSE06-D3(BJ)": 1.18, "rev-vdW-DF2": 1.22, "RPBE": 1.02, "ωB97M-V on a cluster": 1.24}], "agreement": {"margin": 0.03, "all methods but CCSD(T) on a cluster and RPBE and ωB97M-V on a cluster": {"on_each_member's_sign": {"agree": 2, "disagree": 0}, "on_each_pair's_order": {"agree": 1, "disagree": 0}}, "all methods": {"on_each_member's_sign": {"agree": 2, "disagree": 0}, "on_each_pair's_order": {"agree": 0, "disagree": 1}}, "HSE06-D3(BJ) against r²SCAN+rVV10": {"on_each_member's_sign": {"agree": 2, "disagree": 0}, "on_each_pair's_order": {"agree": 1, "disagree": 0}, "mean_difference": -0.07, "mean_absolute_difference_as_percent_of_the_mean_size": 5.8, "mean_absolute_difference_in_changes_between_members_as_percent_of_their_mean_size": 28.6}, "rev-vdW-DF2 against r²SCAN+rVV10": {"on_each_member's_sign": {"agree": 2, "disagree": 0}, "on_each_pair's_order": {"agree": 1, "disagree": 0}, "mean_difference": -0.04, "mean_absolute_difference_as_percent_of_the_mean_size": 3.3, "mean_absolute_difference_in_changes_between_members_as_percent_of_their_mean_size": 14.3}, "CCSD(T) on a cluster against r²SCAN+rVV10": {"on_each_member's_sign": {"agree": 2, "disagree": 0}, "on_each_pair's_order": {"agree": 1, "disagree": 0}, "mean_difference": 0.035, "mean_absolute_difference_as_percent_of_the_mean_size": 2.9, "mean_absolute_difference_in_changes_between_members_as_percent_of_their_mean_size": 35.7}, "RPBE against r²SCAN+rVV10": {"on_each_member's_sign": {"agree": 2, "disagree": 0}, "on_each_pair's_order": {"agree": 0, "disagree": 1}, "mean_difference": -0.115, "mean_absolute_difference_as_percent_of_the_mean_size": 11.2, "mean_absolute_difference_in_changes_between_members_as_percent_of_their_mean_size": 192.9}, "ωB97M-V on a cluster against r²SCAN+rVV10": {"on_each_member's_sign": {"agree": 2, "disagree": 0}, "on_each_pair's_order": {"agree": 1, "disagree": 0}, "mean_difference": -0.03, "mean_absolute_difference_as_percent_of_the_mean_size": 2.5, "mean_absolute_difference_in_changes_between_members_as_percent_of_their_mean_size": 0.0}}}, {"quantity": "the saddle's energy from the gas, in eV", "methods_and_checks": ["Plane-wave PAW DFT on slabs in VASP 6.6.1, with no zero-point terms. A learned potential proposed the structures, r²SCAN+rVV10 converged them, and any other method is a single point on those. This sort of step missed our check against measurements. Against 4 measured apparent activation energies, of silanes with silica's OH and of water with Al–CH₃, with zero-point terms added, r²SCAN+rVV10 was off by 0.27 eV on average (31% of their mean size), and too low in 2. On the same structures the error was 0.26 eV (30%) in HSE06-D3(BJ), 0.28 eV (33%) in rev-vdW-DF2, 0.48 eV (56%) in RPBE. Of 5 differences over 0.3 eV between those cases, r²SCAN+rVV10 had the right sign in 3, and was off by 0.45 eV (55%) on average. One reference was measured in supercritical CO₂, and one is our slope through two measured rates. No barrier of a metal precursor, or on a nitride, was checked. As a rough test of energies, one molecule's ligand exchanges in r²SCAN+rVV10 released this share of a whole cycle's measured heat, which includes the film's condensation: 72% for Al₂O₃. These checks, and any counts of repeated searches, are from calculations in our DFT code, another code. On our DFT code's structures for 81 cases, VASP's barriers and energies differed from that code's by a mean 0.016 eV in r²SCAN+rVV10 (1.4% of their mean size), by 0.009 eV or less in HSE06-D3(BJ) and RPBE (under 1%), and by 0.031 eV in rev-vdW-DF2 (3%). In the 38 quickest of 64 cases that were repeated whole, r²SCAN+rVV10's values differed by a median 0.013 eV (1%). But three of those searches ended with another path or site, and had values up to fourfold, or 1.5 eV, apart. RPBE has no dispersion term, so can put a state that dispersion binds, as it does a large adsorbed molecule, far too high. The methods' agreement is therefore also counted without it. A value “on a cluster” is a hybrid's on the slab, corrected to the named method on a cluster that is cut from it, and so isn't independent of that hybrid's."], "members": [{"member": "H₂O", "note": "Its own record lists a doubt.", "r²SCAN+rVV10": 0.04, "CCSD(T) on a cluster": 0.45, "HSE06-D3(BJ)": 0.27, "rev-vdW-DF2": 0.15, "RPBE": 0.72, "ωB97M-V on a cluster": 0.32}, {"member": "NH₃", "note": "Its own record lists a doubt.", "r²SCAN+rVV10": -0.02, "CCSD(T) on a cluster": 0.31, "HSE06-D3(BJ)": 0.13, "rev-vdW-DF2": 0.04, "RPBE": 0.61, "ωB97M-V on a cluster": 0.21}], "agreement": {"margin": 0.03, "all methods but CCSD(T) on a cluster and RPBE and ωB97M-V on a cluster": {"on_each_member's_sign": {"agree": 1, "disagree": 0, "too_close_to_tell": 1}, "on_each_pair's_order": {"agree": 1, "disagree": 0}}, "all methods": {"on_each_member's_sign": {"agree": 1, "disagree": 0, "too_close_to_tell": 1}, "on_each_pair's_order": {"agree": 1, "disagree": 0}}, "HSE06-D3(BJ) against r²SCAN+rVV10": {"on_each_member's_sign": {"agree": 1, "disagree": 0, "too_close_to_tell": 1}, "on_each_pair's_order": {"agree": 1, "disagree": 0}, "mean_difference": 0.19, "mean_absolute_difference_as_percent_of_the_mean_size": null, "mean_absolute_difference_in_changes_between_members_as_percent_of_their_mean_size": 133.3}, "rev-vdW-DF2 against r²SCAN+rVV10": {"on_each_member's_sign": {"agree": 1, "disagree": 0, "too_close_to_tell": 1}, "on_each_pair's_order": {"agree": 1, "disagree": 0}, "mean_difference": 0.085, "mean_absolute_difference_as_percent_of_the_mean_size": null, "mean_absolute_difference_in_changes_between_members_as_percent_of_their_mean_size": 83.3}, "CCSD(T) on a cluster against r²SCAN+rVV10": {"on_each_member's_sign": {"agree": 1, "disagree": 0, "too_close_to_tell": 1}, "on_each_pair's_order": {"agree": 1, "disagree": 0}, "mean_difference": 0.37, "mean_absolute_difference_as_percent_of_the_mean_size": null, "mean_absolute_difference_in_changes_between_members_as_percent_of_their_mean_size": 133.3}, "RPBE against r²SCAN+rVV10": {"on_each_member's_sign": {"agree": 1, "disagree": 0, "too_close_to_tell": 1}, "on_each_pair's_order": {"agree": 1, "disagree": 0}, "mean_difference": 0.655, "mean_absolute_difference_as_percent_of_the_mean_size": null, "mean_absolute_difference_in_changes_between_members_as_percent_of_their_mean_size": 83.3}, "ωB97M-V on a cluster against r²SCAN+rVV10": {"on_each_member's_sign": {"agree": 1, "disagree": 0, "too_close_to_tell": 1}, "on_each_pair's_order": {"agree": 1, "disagree": 0}, "mean_difference": 0.255, "mean_absolute_difference_as_percent_of_the_mean_size": null, "mean_absolute_difference_in_changes_between_members_as_percent_of_their_mean_size": 83.3}}}, {"quantity": "the adsorption energy, in eV", "methods_and_checks": ["Plane-wave PAW DFT on slabs in VASP 6.6.1, with no zero-point terms. A learned potential proposed the structures, r²SCAN+rVV10 converged them, and any other method is a single point on those. This sort of step missed our check against measurements. Against 4 measured apparent activation energies, of silanes with silica's OH and of water with Al–CH₃, with zero-point terms added, r²SCAN+rVV10 was off by 0.27 eV on average (31% of their mean size), and too low in 2. On the same structures the error was 0.26 eV (30%) in HSE06-D3(BJ), 0.28 eV (33%) in rev-vdW-DF2, 0.48 eV (56%) in RPBE. Of 5 differences over 0.3 eV between those cases, r²SCAN+rVV10 had the right sign in 3, and was off by 0.45 eV (55%) on average. One reference was measured in supercritical CO₂, and one is our slope through two measured rates. No barrier of a metal precursor, or on a nitride, was checked. As a rough test of energies, one molecule's ligand exchanges in r²SCAN+rVV10 released this share of a whole cycle's measured heat, which includes the film's condensation: 72% for Al₂O₃. These checks, and any counts of repeated searches, are from calculations in our DFT code, another code. On our DFT code's structures for 81 cases, VASP's barriers and energies differed from that code's by a mean 0.016 eV in r²SCAN+rVV10 (1.4% of their mean size), by 0.009 eV or less in HSE06-D3(BJ) and RPBE (under 1%), and by 0.031 eV in rev-vdW-DF2 (3%). In the 38 quickest of 64 cases that were repeated whole, r²SCAN+rVV10's values differed by a median 0.013 eV (1%). But three of those searches ended with another path or site, and had values up to fourfold, or 1.5 eV, apart. RPBE has no dispersion term, so can put a state that dispersion binds, as it does a large adsorbed molecule, far too high. The methods' agreement is therefore also counted without it. A value “on a cluster” is a hybrid's on the slab, corrected to the named method on a cluster that is cut from it, and so isn't independent of that hybrid's."], "members": [{"member": "H₂O", "note": "Its own record lists a doubt.", "r²SCAN+rVV10": -0.77, "CCSD(T) on a cluster": -0.74, "HSE06-D3(BJ)": -0.75, "rev-vdW-DF2": -0.72, "RPBE": -0.43, "ωB97M-V on a cluster": -0.74}, {"member": "NH₃", "note": "Its own record lists a doubt.", "r²SCAN+rVV10": -0.74, "CCSD(T) on a cluster": -0.73, "HSE06-D3(BJ)": -0.74, "rev-vdW-DF2": -0.71, "RPBE": -0.41, "ωB97M-V on a cluster": -0.73}], "agreement": {"margin": 0.03, "all methods but CCSD(T) on a cluster and RPBE and ωB97M-V on a cluster": {"on_each_member's_sign": {"agree": 2, "disagree": 0}, "on_each_pair's_order": {"agree": 0, "disagree": 0, "too_close_to_tell": 1}}, "all methods": {"on_each_member's_sign": {"agree": 2, "disagree": 0}, "on_each_pair's_order": {"agree": 0, "disagree": 0, "too_close_to_tell": 1}}, "HSE06-D3(BJ) against r²SCAN+rVV10": {"on_each_member's_sign": {"agree": 2, "disagree": 0}, "on_each_pair's_order": {"agree": 0, "disagree": 0, "too_close_to_tell": 1}, "mean_difference": 0.01, "mean_absolute_difference_as_percent_of_the_mean_size": 1.3, "mean_absolute_difference_in_changes_between_members_as_percent_of_their_mean_size": 66.7}, "rev-vdW-DF2 against r²SCAN+rVV10": {"on_each_member's_sign": {"agree": 2, "disagree": 0}, "on_each_pair's_order": {"agree": 0, "disagree": 0, "too_close_to_tell": 1}, "mean_difference": 0.04, "mean_absolute_difference_as_percent_of_the_mean_size": 5.3, "mean_absolute_difference_in_changes_between_members_as_percent_of_their_mean_size": 66.7}, "CCSD(T) on a cluster against r²SCAN+rVV10": {"on_each_member's_sign": {"agree": 2, "disagree": 0}, "on_each_pair's_order": {"agree": 0, "disagree": 0, "too_close_to_tell": 1}, "mean_difference": 0.02, "mean_absolute_difference_as_percent_of_the_mean_size": 2.6, "mean_absolute_difference_in_changes_between_members_as_percent_of_their_mean_size": 66.7}, "RPBE against r²SCAN+rVV10": {"on_each_member's_sign": {"agree": 2, "disagree": 0}, "on_each_pair's_order": {"agree": 0, "disagree": 0, "too_close_to_tell": 1}, "mean_difference": 0.335, "mean_absolute_difference_as_percent_of_the_mean_size": 44.4, "mean_absolute_difference_in_changes_between_members_as_percent_of_their_mean_size": 33.3}, "ωB97M-V on a cluster against r²SCAN+rVV10": {"on_each_member's_sign": {"agree": 2, "disagree": 0}, "on_each_pair's_order": {"agree": 0, "disagree": 0, "too_close_to_tell": 1}, "mean_difference": 0.02, "mean_absolute_difference_as_percent_of_the_mean_size": 2.6, "mean_absolute_difference_in_changes_between_members_as_percent_of_their_mean_size": 66.7}}}, {"quantity": "the reaction energy, in eV", "methods_and_checks": ["Plane-wave PAW DFT on slabs in VASP 6.6.1, with no zero-point terms. A learned potential proposed the structures, r²SCAN+rVV10 converged them, and any other method is a single point on those. This sort of step missed our check against measurements. Against 4 measured apparent activation energies, of silanes with silica's OH and of water with Al–CH₃, with zero-point terms added, r²SCAN+rVV10 was off by 0.27 eV on average (31% of their mean size), and too low in 2. On the same structures the error was 0.26 eV (30%) in HSE06-D3(BJ), 0.28 eV (33%) in rev-vdW-DF2, 0.48 eV (56%) in RPBE. Of 5 differences over 0.3 eV between those cases, r²SCAN+rVV10 had the right sign in 3, and was off by 0.45 eV (55%) on average. One reference was measured in supercritical CO₂, and one is our slope through two measured rates. No barrier of a metal precursor, or on a nitride, was checked. As a rough test of energies, one molecule's ligand exchanges in r²SCAN+rVV10 released this share of a whole cycle's measured heat, which includes the film's condensation: 72% for Al₂O₃. These checks, and any counts of repeated searches, are from calculations in our DFT code, another code. On our DFT code's structures for 81 cases, VASP's barriers and energies differed from that code's by a mean 0.016 eV in r²SCAN+rVV10 (1.4% of their mean size), by 0.009 eV or less in HSE06-D3(BJ) and RPBE (under 1%), and by 0.031 eV in rev-vdW-DF2 (3%). In the 38 quickest of 64 cases that were repeated whole, r²SCAN+rVV10's values differed by a median 0.013 eV (1%). But three of those searches ended with another path or site, and had values up to fourfold, or 1.5 eV, apart. RPBE has no dispersion term, so can put a state that dispersion binds, as it does a large adsorbed molecule, far too high. The methods' agreement is therefore also counted without it. A value “on a cluster” is a hybrid's on the slab, corrected to the named method on a cluster that is cut from it, and so isn't independent of that hybrid's."], "members": [{"member": "H₂O", "note": "Its own record lists a doubt.", "r²SCAN+rVV10": 0.14, "HSE06-D3(BJ)": 0.15, "rev-vdW-DF2": 0.16, "RPBE": -0.24}, {"member": "NH₃", "note": "Its own record lists a doubt.", "r²SCAN+rVV10": 0.27, "HSE06-D3(BJ)": 0.2, "rev-vdW-DF2": 0.23, "RPBE": -0.11}], "agreement": {"margin": 0.03, "all methods but RPBE": {"on_each_member's_sign": {"agree": 2, "disagree": 0}, "on_each_pair's_order": {"agree": 1, "disagree": 0}}, "all methods": {"on_each_member's_sign": {"agree": 0, "disagree": 2}, "on_each_pair's_order": {"agree": 1, "disagree": 0}}, "HSE06-D3(BJ) against r²SCAN+rVV10": {"on_each_member's_sign": {"agree": 2, "disagree": 0}, "on_each_pair's_order": {"agree": 1, "disagree": 0}, "mean_difference": -0.03, "mean_absolute_difference_as_percent_of_the_mean_size": 19.5, "mean_absolute_difference_in_changes_between_members_as_percent_of_their_mean_size": 61.5}, "rev-vdW-DF2 against r²SCAN+rVV10": {"on_each_member's_sign": {"agree": 2, "disagree": 0}, "on_each_pair's_order": {"agree": 1, "disagree": 0}, "mean_difference": -0.01, "mean_absolute_difference_as_percent_of_the_mean_size": 14.6, "mean_absolute_difference_in_changes_between_members_as_percent_of_their_mean_size": 46.2}, "RPBE against r²SCAN+rVV10": {"on_each_member's_sign": {"agree": 0, "disagree": 2}, "on_each_pair's_order": {"agree": 1, "disagree": 0}, "mean_difference": -0.38, "mean_absolute_difference_as_percent_of_the_mean_size": 185.4, "mean_absolute_difference_in_changes_between_members_as_percent_of_their_mean_size": 0.0}}}]}